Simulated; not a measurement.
{"formula": "WAl5", "space_group": "P6_322", "property": "lattice thermal conductivity", "of": {"temperature_K": 600}, "method": {"name": "the phonons' Boltzmann equation with three-phonon, four-phonon and isotope scattering but none by electrons, and wave-like tunnelling between branches, on forces from r²SCAN", "program": "The DFT code, phono3py 4.13 and FourPhonon 1.3, with our own scripts for the force constants", "known_error": "In our test on six metals, against the lattice's part in published calculations that have the electrons' scattering, three came within 15% and three were about 2 to 4 times too high, and four carbides and nitrides that we checked for their high values were 4 to 9 times too high."}, "notes": ["The conductivity is a mean over directions, for the perfect lattice as it is at 0 K, whether or not that survives to this temperature.", "The force constants were fitted to the forces in 90 randomly displaced supercells, without the long-range forces of Born charges, which need a gap.", "In r²SCAN the crystal has no gap, or one of under 0.1 eV. Heat that electrons carry, which is most of a good metal's, is left out, and so is their scattering of phonons. In our test, InAs, InSb and black phosphorus, whose calculated gaps are under 0.1 eV, came within 13% of their measured conductivities. Cu, TiC and θ-TaN came within 15% of the lattice's part in published calculations that have that scattering, but W was 4 times as high. Al was about 2 to 3.5 times as high as published even without it.", "The strongest bonds set the cubic forces' share, which says little of a loosely held atom.", "The carriers' medians are weighted by the heat that each mode carries, and that of the free path needn't be the product of the other two. These medians follow whichever modes still carry the heat, so more scattering can raise them.", "Branches are counted from the lowest at each wavevector.", "The phonons' mesh has 847 wavevectors, and a listed mode's share of the heat is that of all its equivalent wavevectors together. The modes nearest Γ also stand for the longer waves that the mesh misses, so their shares, and those of the lowest frequencies, depend on the mesh.", "Tunnelling between branches is in the conductivity, and is left out of the shares of the heat and of the medians. Tunnelling isn't calculated again for any figure in grains, with one isotope or without four-phonon scattering.", "The grains' walls are taken to scatter every phonon.", "The heat capacity and the diffusivity too are the vibrations' alone.", "The supercells' electrons are smeared by 0.2 eV, which weakens any anomaly that comes from the Fermi surface.", "Wavevectors q are in the reciprocal axes of the conventional cell.", "The values leave out spin–orbit coupling."], "values": {"conductivity_W_per_m_K": 4.9, "conductivity_by_axis_W_per_m_K": {"a": 4.4, "b": 4.4, "c": 5.7}, "isotopically_pure_conductivity_W_per_m_K": 4.9, "conductivity_in_100_nm_grains_W_per_m_K": 3.8, "lattice_thermal_diffusivity_mm2_per_s": 1.8, "isochoric_heat_capacity_MJ_per_m3_K": 2.65, "heat_carriers": {"median_free_path_nm": 17, "median_speed_km_per_s": 3.7, "median_lifetime_ps": 4.5, "percent_of_heat_capacity_that_carries_half_the_heat": 1.1}, "frequency_below_which_heat_is_carried_cm-1": {"50%": 87, "90%": 280}, "percent_of_heat_by_frequency_cm-1": {"0 to 50": 23, "50 to 100": 35, "100 to 150": 19, "150 to 200": 3, "200 to 250": 6, "250 to 300": 7, "300 to 350": 5, "over 350": 2}, "percent_of_heat_by_branch": {"1": 21, "2": 23, "3": 25, "4": 3, "5": 5, "6": 1, "7 to 36": 22}, "modes_that_carry_the_most_heat": [{"branch": 3, "at": "q = (1/11, 0, 1/7)", "equivalent_wavevectors": 12, "frequency_cm-1": 62, "speed_km_per_s": 6.4, "lifetime_ps": 11, "percent_of_heat": 5.4}, {"branch": 2, "at": "q = (1/11, 0, 0)", "equivalent_wavevectors": 6, "frequency_cm-1": 32, "speed_km_per_s": 4.3, "lifetime_ps": 30, "percent_of_heat": 4.0}, {"branch": 3, "at": "q = (1/11, 0, 0)", "equivalent_wavevectors": 6, "frequency_cm-1": 48, "speed_km_per_s": 6.4, "lifetime_ps": 13, "percent_of_heat": 3.8}, {"branch": 2, "at": "q = (1/11, 0, 1/7)", "equivalent_wavevectors": 12, "frequency_cm-1": 39, "speed_km_per_s": 4.2, "lifetime_ps": 16, "percent_of_heat": 3.1}, {"branch": 1, "at": "q = (1/11, 0, 1/7)", "equivalent_wavevectors": 12, "frequency_cm-1": 38, "speed_km_per_s": 4.1, "lifetime_ps": 15, "percent_of_heat": 2.9}, {"branch": 3, "at": "q = (0, 0, 1/7)", "equivalent_wavevectors": 2, "frequency_cm-1": 39, "speed_km_per_s": 7.1, "lifetime_ps": 29, "percent_of_heat": 2.6}, {"branch": 1, "at": "q = (1/11, 0, 0)", "equivalent_wavevectors": 6, "frequency_cm-1": 30, "speed_km_per_s": 4.1, "lifetime_ps": 22, "percent_of_heat": 2.5}, {"branch": 3, "at": "q = (1/11, 0, 2/7)", "equivalent_wavevectors": 12, "frequency_cm-1": 88, "speed_km_per_s": 5.8, "lifetime_ps": 7.1, "percent_of_heat": 2.2}], "heat_capacity_weighted_anharmonic_linewidth_percent_of_frequency": 2.0, "cubic_forces_at_classical_thermal_displacements_percent_of_harmonic": 19, "four_phonon_percent_of_heat_carrying_phonons_scattering": 6, "tunnelling_percent_of_conductivity": 10}, "structure": {"cell": {"a": 4.869, "c": 8.831}, "sites": [["W", "2c", "1/3", "2/3", 0.25], ["Al", "2b", 0, 0, 0.25], ["Al", "2d", "1/3", "2/3", 0.75], ["Al", "6g", 0.6629, 0, 0]], "relaxed_in": "r²SCAN", "starting_structure": "a calculated one from the Materials Project"}, "ground_state": {"method": "r²SCAN", "program": "dft", "energy_above_hull_meV_per_atom": 0, "magnetic_order": "none"}, "notes_on_the_results": {"notes": ["The conductivity would be 6% higher without four-phonon scattering, and unchanged in the relaxation-time approximation.", "Our own correction for the longest sound waves, which phono3py's mesh samples poorly, gives 11% of the conductivity.", "A separate calculation of its harmonic spectrum, by frozen waves, found no imaginary mode at its own wavevectors."]}, "run_times": {"this_property": ["Drawing of randomly displaced supercells: 2 s on 4 vCPUs (Intel Xeon).", "r²SCAN single point, 94 runs: from 5 s (36 atoms, 3×3×3 k-mesh) to 52 s (48 atoms, 30 k-points) on 16 vCPUs, summing to 21 min.", "phono3py and FourPhonon, phonon Boltzmann transport with three-phonon scattering and randomly sampled four-phonon processes, after a fit of force constants to given forces (12 atoms, 847 three-phonon q-points): 97 s on 16 vCPUs (AMD EPYC).", "Together these used 6.0 vCPU-hours."]}}